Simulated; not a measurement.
{"formula": "CsPbBr3", "space_group": "Pnma", "property": "band gap under pressure", "method": {"name": "r²SCAN+rVV10, from cells of slightly less and more volume with the shape and atoms relaxed, at 0 K", "program": "dft", "known_error": "In our tests of r²SCAN on nine mostly stiff crystals without moments, the gap's dE/d ln V was on average 1.0 eV from the measured one and its dE/dP 7 meV per GPa, though a soft crystal's error per GPa can be many times that."}, "notes": ["The slopes leave out spin–orbit coupling, which can change them.", "The remaining notes are on the crystal's structure and ground state.", "Without spin–orbit coupling, the gap in r²SCAN+rVV10 of a halide of Tl or Pb is typically about 10% too narrow.", "With spin–orbit coupling a gap in r²SCAN+rVV10 is usually too narrow, so it needn't be nearer the real one than the gap without."], "caution": "Some of these results are doubtful; see the notes after them.", "structure": {"cell": {"a": 9.678, "b": 4.562, "c": 16.691}, "sites": [["Cs", "4c", 0.088, 0.25, 0.171], ["Pb", "4c", 0.3379, 0.25, 0.9375], ["Br", "4c", 0.1969, 0.25, 0.7873], ["Br", "4c", 0.3373, 0.25, 0.5011], ["Br", "4c", 0.4684, 0.25, 0.1151]], "relaxed_in": "r²SCAN+rVV10", "starting_structure": "a calculated one from the Materials Project"}, "values": {"gap_slope_with_pressure_meV_per_GPa": -5.0, "gap_slope_with_log_volume_eV": 0.09, "least_direct_gap_slope_with_log_volume_eV": 0.38, "hydrostatic_bulk_modulus_GPa": 18.7}, "measured": ["Measured: bulk modulus 17.5 GPa (orthorhombic perovskite, 300 K, high-pressure synchrotron powder XRD).", "Measured: bulk modulus 15.5 GPa."], "ground_state": {"method": "r²SCAN+rVV10", "program": "dft", "energy_above_hull_meV_per_atom": 0, "band_gap_eV": 3.24, "band_gap_with_spin_orbit_eV": 2.73, "magnetic_order": "none"}, "notes_on_the_results": {"notes": ["With 2% less and more volume (steps of 0.02 in ln V), and the shape and atoms relaxed, the pressure changes by +0.40 and −0.35 GPa, which is a bulk modulus of 18.7 GPa. Each 1% of volume changes a by 0.40%, b by 0.25% and c by 0.35%.", "The r²SCAN+rVV10 gap changes by −3 meV when squeezed and by +1 meV when stretched, so dE/d ln V is 0.09 eV and dE/dP is −5.0 meV per GPa. The two sides differ, so that slope is rough.", "The least direct gap changes by −8 meV when squeezed and by +7 meV when stretched, so its dE/d ln V is 0.38 eV and its dE/dP is −20.4 meV per GPa.", "A slope of under 1 eV in the volume is within the method's error, so even its sign is unsure.", "The remaining notes are on the crystal's structure and ground state.", "Another structure of this formula, a measured one (COD 4510745) in space group Pnma too but with its atoms arranged differently, lies 14 meV per atom above the crystal."]}, "run_times": {"this_property": ["r²SCAN+rVV10 relaxation in a fixed cell, 6 runs (20 atoms, 60 k-points): from 12 s (1 step) to 28 s (5 steps) on 16 vCPUs (AMD EPYC), summing to 2.2 min.", "r²SCAN+rVV10 single point with band energies, 3 runs (20 atoms, 16 k-points, bands at 52 k-points): 19 to 21 s each on 16 vCPUs (AMD EPYC), summing to 59 s.", "Together these used 50 vCPU-minutes."]}}